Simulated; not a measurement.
{"formula": "CaRuIrP2", "space_group": "I-4m2", "property": "orbital make-up of the electronic states", "method": {"name": "r²SCAN, with Löwdin's projections of the states", "program": "our DFT code", "known_error": "In our tests on 61 crystals, our DFT code and VASP agreed within 0.05 eV on a centre and 1 point on a share nine times in ten, but another choice of orbitals often changes a share by 10 to 60% of itself, and typically moves a centre by 0.1 eV, or by 0.3 for an early metal's d and 0.7 for a metal's p."}, "notes": ["Our DFT code projects the states on free atoms' orbitals, made orthogonal by Löwdin's method, and our own script averages over energy, so counts and shares are approximate.", "A shell's centre is the mean energy of the middle 80% of its filled states, over all its element's atoms, and its marks are the means around their 10% and 90% points. Its count includes its share of the bonds, so a formally empty shell has one too.", "Energies are from the Fermi level, and states are counted down to −12 eV, or −17 for P 3p. A shell may have gaps between its marks, so its centre is a mean and needn't be a level. Weight in a distant band can pull a mark far out, and the centre too.", "Densities of states are of both spins, and are converged to about 5%, except beside narrow peaks and in dips. Those at the Fermi level are averaged over about 0.1 eV, so beside a steep edge they take in its tail.", "The rest of the states lies in shells that aren't named, such as most elements' outer s, or in no orbital, as between the atoms. Most metals' empty p shells aren't projected on, so their neighbours' counts and shares take in part of that weight.", "The empty d shell of Ca is projected on for the shares, and not for the counts.", "The d shell of Ca is wide enough to take in part of the neighbours' states, so its weight at the Fermi level can be too high.", "These states are calculated without spin–orbit coupling, which would split Ir 5d."], "values": {"filled_shells": {"Ru 4d": {"electrons_per_atom": 7.5, "centre_eV": -3.33, "lower_mark_eV": -6.3, "upper_mark_eV": -1.2}, "Ir 5d": {"electrons_per_atom": 8.0, "centre_eV": -4.19, "lower_mark_eV": -6.8, "upper_mark_eV": -1.7}, "P 3p": {"electrons_per_atom": 3.6, "centre_eV": -5.71, "lower_mark_eV": -8.0, "upper_mark_eV": -2.3}}, "states_at_the_fermi_level_per_eV_per_atom": 0.28, "mean_states_per_eV_per_atom_in_ranges_from_the_fermi_level": {"−1.5 to 0 eV": 0.38, "−0.3 to 0 eV": 0.28, "0 to 0.3 eV": 0.3, "0 to 1.5 eV": 0.56}, "shares_at_the_fermi_level_percent": {"Ru 4d": 26, "P 3p": 23, "Ir 5d": 17, "Ca 3d": 17, "the rest": 17}, "states_at_the_fermi_level_per_eV_per_atom_of_its_element": {"Ca 3d": 0.24, "Ru 4d": 0.37, "Ir 5d": 0.24, "P 3p": 0.16}}, "structure": {"cell": {"a": 4.021, "c": 9.838}, "sites": [["Ca", "2a", 0, 0, 0], ["Ru", "2c", 0, 0.5, 0.25], ["Ir", "2d", 0, 0.5, 0.75], ["P", "4e", 0, 0, 0.3744]], "relaxed_in": "r²SCAN", "starting_structure": "a calculated one from the Alexandria database"}, "ground_state": {"method": "r²SCAN", "program": "our DFT code", "energy_above_hull_meV_per_atom": 53, "magnetic_order": "none"}, "notes_on_the_results": {"notes": ["Within 1.5 eV of the Fermi level the density of states, per eV and atom and averaged over about 0.1 eV, is highest (0.90) at +0.75 eV. It stays above half of that from +0.53 to +1.38 eV. Within 1.5 eV of the Fermi level it is lowest (0.27) at −0.60 eV."]}, "run_times": {"this_property": ["Our DFT code, r²SCAN single point with density of states, 2 runs (5 atoms, 10×10×10 k-mesh, 18×18×18 k-mesh for the density of states): 68 to 69 s each on 4 vCPUs (Intel Xeon).", "Of these, the runs added for the analysis of the shells (methods run: r²SCAN) used 4.5 vCPU-minutes.", "Of these, the runs added for the analysis of the Fermi level (methods run: r²SCAN) used 4.6 vCPU-minutes.", "A calculation may also rest on runs that weren't added for it."]}}